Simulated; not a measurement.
{"material": "amorphous Ca₀.₆Y₀.₄O₁.₂ on GaN", "family": "amorphous insulators on GaN and silicon carbide", "design": {"channel": "GaN", "host": "Ca", "guest": "Y", "share": 0.4, "nitrogen": 0}, "what": "one periodic stack of partly crystallised Ca₀.₆Y₀.₄O₁.₂ and GaN(0001), with two interfaces", "formula": "Ca30Ga120Y20H18N120O69", "method": "Quenched from the melt with the learned potential PET-MAD, and partly relaxed in r²SCAN with the channel's inner planes held. The barriers use this stack's line-up, HSE06 edges for the channel, and dielectric-dependent PBE0 edges for the vibrating glass. The channel is two mirrored halves, whose backs are capped with hydrogen and face each other across a gap.", "check_against_measurements": {"summary": "Barriers for holes were compared with 18 photoemission values from three groups, mostly of simple oxides on GaN. A change of insulator within one group's values was 0.63 eV off, against 1.03 eV for predicting no change, but among the metal oxides alone it was hardly better than predicting no change. Barriers for electrons failed the same check (1.6 eV off, no better than no change), and oxynitrides, the interface's own dipole and the other properties are unchecked.", "properties": {"barrier for holes": {"bar": "missed, with an error in a change of 0.63 eV, where 0.5 was allowed and predicting no change gives 1.03", "least_change_taken_as_resolved": "0.65 eV"}}, "failed": {"barrier for electrons": "an error in a change of 1.63 eV, against a bar of 0.50 and 1.60 for predicting no change"}}, "known_limit": "Against 12 measured cases on GaN and SiC, ten of this method's conduction edges were within about 0.8 eV, as often high as low. MgO's was about 3 eV too low, and that of an oxide of Al and Ti 1.5 eV too high. So a change in the barrier for electrons between insulators was no better than predicting none.", "caveats": ["By our own rule, a cell is partly crystallised if its cations' strongest Bragg peak is over half a perfect crystal's. Glassy ones have 0.15 to 0.4 of it, and some lie between.", "The hybrid's gaps of these glasses can miss those of real films by about 2 eV either way. Silica's is 9.9 eV against a measured 8.9 (Afanas'ev and Stesmans, 2000), and MgO's barriers on GaN are 2.3 eV for holes and 0.1 for electrons, against a measured 1.2 and 2.8 (Supardan and colleagues, 2019)."], "caution": "Some of these results are doubtful; see the notes after them.", "quench_ps": 14.1, "partly_crystallised": true, "strongest_bragg_peak_of_the_cations": 0.685, "barriers_ev": {"electrons": 0.089, "holes": 1.945}, "r2scan_gap_at_one_k_point_ev": 1.101, "largest_force_left_ev_angstrom": 0.112, "structure_from_learned_potential": {"lattice_angstrom": [[9.567, 5.524, 0.0], [-9.567, 5.524, 0.0], [0.0, 0.0, 54.362]], "sites_fractional": [["Ga", 0.009, 0.493, 0.5155], ["Ga", 0.1587, 0.8275, 0.5167], ["Ga", 0.011, 0.019, 0.5169], ["Ga", 0.1679, 0.3325, 0.5093], ["Ga", 0.3418, 0.6791, 0.5172], ["Ga", 0.3473, 0.1626, 0.517], ["Ga", 0.4879, 0.4923, 0.5183], ["Ga", 0.6753, 0.829, 0.5156], ["Ga", 0.5015, 0.9992, 0.5162], ["Ga", 0.6776, 0.3467, 0.517], ["Ga", 0.8358, 0.6678, 0.5159], ["Ga", 0.8184, 0.1547, 0.5174], ["N", 0.1705, 0.6665, 0.5045], ["N", 0.3303, 0.9907, 0.5042], ["N", 0.1825, 0.1726, 0.5036], ["N", 0.3315, 0.5052, 0.5045], ["N", 0.5103, 0.8367, 0.5039], ["N", 0.5042, 0.3364, 0.505], ["N", 0.6607, 0.6548, 0.5047], ["N", 0.8374, 0.0016, 0.5041], ["N", 0.6643, 0.172, 0.5045], ["N", 0.8469, 0.5056, 0.5039], ["N", 0.9999, 0.8428, 0.5049], ["N", 0.9938, 0.3196, 0.5038], ["Ga", 0.1676, 0.6672, 0.4687], ["Ga", 0.3329, 0.9984, 0.4686], ["Ga", 0.1685, 0.1649, 0.4676], ["Ga", 0.3359, 0.5032, 0.4679], ["Ga", 0.5016, 0.8343, 0.4685], ["Ga", 0.5008, 0.334, 0.4691], ["Ga", 0.6657, 0.6647, 0.4688], ["Ga", 0.8339, 0.0004, 0.4686], ["Ga", 0.6661, 0.1675, 0.4688], ["Ga", 0.8346, 0.5006, 0.4684], ["Ga", 0.0, 0.8346, 0.4689], ["Ga", 0.9969, 0.3313, 0.4676], ["N", 0.0, 0.5, 0.4566], ["N", 0.1667, 0.8333, 0.4566], ["N", 0.0, 0.0, 0.4566], ["N", 0.1667, 0.3333, 0.4566], ["N", 0.3333, 0.6667, 0.4566], ["N", 0.3333, 0.1667, 0.4566], ["N", 0.5, 0.5, 0.4566], ["N", 0.6667, 0.8333, 0.4566], ["N", 0.5, 0.0, 0.4566], ["N", 0.6667, 0.3333, 0.4566], ["N", 0.8333, 0.6667, 0.4566], ["N", 0.8333, 0.1667, 0.4566], ["Ga", 0.0, 0.5, 0.4206], ["Ga", 0.1667, 0.8333, 0.4206], ["Ga", 0.0, 0.0, 0.4206], ["Ga", 0.1667, 0.3333, 0.4206], ["Ga", 0.3333, 0.6667, 0.4206], ["Ga", 0.3333, 0.1667, 0.4206], ["Ga", 0.5, 0.5, 0.4206], ["Ga", 0.6667, 0.8333, 0.4206], ["Ga", 0.5, 0.0, 0.4206], ["Ga", 0.6667, 0.3333, 0.4206], ["Ga", 0.8333, 0.6667, 0.4206], ["Ga", 0.8333, 0.1667, 0.4206], ["N", 0.1667, 0.6667, 0.4088], ["N", 0.3333, 1.0, 0.4088], ["N", 0.1667, 0.1667, 0.4088], ["N", 0.3333, 0.5, 0.4088], ["N", 0.5, 0.8333, 0.4088], ["N", 0.5, 0.3333, 0.4088], ["N", 0.6667, 0.6667, 0.4088], ["N", 0.8333, 1.0, 0.4088], ["N", 0.6667, 0.1667, 0.4088], ["N", 0.8333, 0.5, 0.4088], ["N", 0.0, 0.8333, 0.4088], ["N", 1.0, 0.3333, 0.4088], ["Ga", 0.1667, 0.6667, 0.3728], ["Ga", 0.3333, 1.0, 0.3728], ["Ga", 0.1667, 0.1667, 0.3728], ["Ga", 0.3333, 0.5, 0.3728], ["Ga", 0.5, 0.8333, 0.3728], ["Ga", 0.5, 0.3333, 0.3728], ["Ga", 0.6667, 0.6667, 0.3728], ["Ga", 0.8333, 1.0, 0.3728], ["Ga", 0.6667, 0.1667, 0.3728], ["Ga", 0.8333, 0.5, 0.3728], ["Ga", 0.0, 0.8333, 0.3728], ["Ga", 1.0, 0.3333, 0.3728], ["N", 0.0, 0.5, 0.361], ["N", 0.1667, 0.8333, 0.361], ["N", 0.0, 0.0, 0.361], ["N", 0.1667, 0.3333, 0.361], ["N", 0.3333, 0.6667, 0.361], ["N", 0.3333, 0.1667, 0.361], ["N", 0.5, 0.5, 0.361], ["N", 0.6667, 0.8333, 0.361], ["N", 0.5, 0.0, 0.361], ["N", 0.6667, 0.3333, 0.361], ["N", 0.8333, 0.6667, 0.361], ["N", 0.8333, 0.1667, 0.361], ["Ga", 0.0, 0.5, 0.325], ["Ga", 0.1667, 0.8333, 0.325], ["Ga", 0.0, 0.0, 0.325], ["Ga", 0.1667, 0.3333, 0.325], ["Ga", 0.3333, 0.6667, 0.325], ["Ga", 0.3333, 0.1667, 0.325], ["Ga", 0.5, 0.5, 0.325], ["Ga", 0.6667, 0.8333, 0.325], ["Ga", 0.5, 0.0, 0.325], ["Ga", 0.6667, 0.3333, 0.325], ["Ga", 0.8333, 0.6667, 0.325], ["Ga", 0.8333, 0.1667, 0.325], ["N", 0.1667, 0.6667, 0.3132], ["N", 0.3333, 1.0, 0.3132], ["N", 0.1667, 0.1667, 0.3132], ["N", 0.3333, 0.5, 0.3132], ["N", 0.5, 0.8333, 0.3132], ["N", 0.5, 0.3333, 0.3132], ["N", 0.6667, 0.6667, 0.3132], ["N", 0.8333, 1.0, 0.3132], ["N", 0.6667, 0.1667, 0.3132], ["N", 0.8333, 0.5, 0.3132], ["N", 0.0, 0.8333, 0.3132], ["N", 1.0, 0.3333, 0.3132], ["H", 0.3333, 1.0, 0.2945], ["H", 0.1667, 0.1667, 0.2945], ["H", 0.3333, 0.5, 0.2945], ["H", 0.5, 0.8333, 0.2945], ["H", 0.6667, 0.6667, 0.2945], ["H", 0.6667, 0.1667, 0.2945], ["H", 0.8333, 0.5, 0.2945], ["H", 0.0, 0.8333, 0.2945], ["H", 1.0, 0.3333, 0.2945], ["Ga", 0.0017, 0.494, 0.0001], ["Ga", 0.1721, 0.8357, 0.9989], ["Ga", 0.9948, 0.0052, 1.0], ["Ga", 0.1794, 0.3347, 0.9978], ["Ga", 0.3341, 0.6639, 0.007], ["Ga", 0.3294, 0.1578, 0.9982], ["Ga", 0.513, 0.496, 0.9976], ["Ga", 0.6583, 0.819, 0.9977], ["Ga", 0.5047, 0.997, 0.9982], ["Ga", 0.6663, 0.3322, 0.0051], ["Ga", 0.8468, 0.6749, 0.9971], ["Ga", 0.8349, 0.1648, 0.9979], ["N", 0.166, 0.6644, 0.0123], ["N", 0.3394, 0.9984, 0.0115], ["N", 0.1695, 0.1675, 0.0116], ["N", 0.3451, 0.5007, 0.0113], ["N", 0.5011, 0.8307, 0.0124], ["N", 0.4959, 0.3248, 0.0123], ["N", 0.6748, 0.6632, 0.0109], ["N", 0.8203, 0.9924, 0.0115], ["N", 0.669, 0.1661, 0.0117], ["N", 0.8363, 0.5013, 0.0109], ["N", 0.0068, 0.84, 0.0114], ["N", 0.0072, 0.3295, 0.011], ["Ga", 0.1651, 0.6672, 0.0484], ["Ga", 0.3344, 0.0003, 0.047], ["Ga", 0.1671, 0.1666, 0.0472], ["Ga", 0.3346, 0.4973, 0.0479], ["Ga", 0.5028, 0.8354, 0.0482], ["Ga", 0.4976, 0.3318, 0.048], ["Ga", 0.6682, 0.6667, 0.0467], ["Ga", 0.8312, 0.9988, 0.0471], ["Ga", 0.6672, 0.1651, 0.0478], ["Ga", 0.8348, 0.5022, 0.0477], ["Ga", 0.0008, 0.8346, 0.0471], ["Ga", 0.001, 0.3317, 0.0469], ["N", 0.0, 0.5, 0.0595], ["N", 0.1667, 0.8333, 0.0595], ["N", 0.0, 0.0, 0.0595], ["N", 0.1667, 0.3333, 0.0595], ["N", 0.3333, 0.6667, 0.0595], ["N", 0.3333, 0.1667, 0.0595], ["N", 0.5, 0.5, 0.0595], ["N", 0.6667, 0.8333, 0.0595], ["N", 0.5, 0.0, 0.0595], ["N", 0.6667, 0.3333, 0.0595], ["N", 0.8333, 0.6667, 0.0595], ["N", 0.8333, 0.1667, 0.0595], ["Ga", 0.0, 0.5, 0.0956], ["Ga", 0.1667, 0.8333, 0.0956], ["Ga", 0.0, 0.0, 0.0956], ["Ga", 0.1667, 0.3333, 0.0956], ["Ga", 0.3333, 0.6667, 0.0956], ["Ga", 0.3333, 0.1667, 0.0956], ["Ga", 0.5, 0.5, 0.0956], ["Ga", 0.6667, 0.8333, 0.0956], ["Ga", 0.5, 0.0, 0.0956], ["Ga", 0.6667, 0.3333, 0.0956], ["Ga", 0.8333, 0.6667, 0.0956], ["Ga", 0.8333, 0.1667, 0.0956], ["N", 0.1667, 0.6667, 0.1073], ["N", 0.3333, 1.0, 0.1073], ["N", 0.1667, 0.1667, 0.1073], ["N", 0.3333, 0.5, 0.1073], ["N", 0.5, 0.8333, 0.1073], ["N", 0.5, 0.3333, 0.1073], ["N", 0.6667, 0.6667, 0.1073], ["N", 0.8333, 1.0, 0.1073], ["N", 0.6667, 0.1667, 0.1073], ["N", 0.8333, 0.5, 0.1073], ["N", 0.0, 0.8333, 0.1073], ["N", 1.0, 0.3333, 0.1073], ["Ga", 0.1667, 0.6667, 0.1433], ["Ga", 0.3333, 1.0, 0.1433], ["Ga", 0.1667, 0.1667, 0.1433], ["Ga", 0.3333, 0.5, 0.1433], ["Ga", 0.5, 0.8333, 0.1433], ["Ga", 0.5, 0.3333, 0.1433], ["Ga", 0.6667, 0.6667, 0.1433], ["Ga", 0.8333, 1.0, 0.1433], ["Ga", 0.6667, 0.1667, 0.1433], ["Ga", 0.8333, 0.5, 0.1433], ["Ga", 0.0, 0.8333, 0.1433], ["Ga", 1.0, 0.3333, 0.1433], ["N", 0.0, 0.5, 0.1551], ["N", 0.1667, 0.8333, 0.1551], ["N", 0.0, 0.0, 0.1551], ["N", 0.1667, 0.3333, 0.1551], ["N", 0.3333, 0.6667, 0.1551], ["N", 0.3333, 0.1667, 0.1551], ["N", 0.5, 0.5, 0.1551], ["N", 0.6667, 0.8333, 0.1551], ["N", 0.5, 0.0, 0.1551], ["N", 0.6667, 0.3333, 0.1551], ["N", 0.8333, 0.6667, 0.1551], ["N", 0.8333, 0.1667, 0.1551], ["Ga", 0.0, 0.5, 0.1911], ["Ga", 0.1667, 0.8333, 0.1911], ["Ga", 0.0, 0.0, 0.1911], ["Ga", 0.1667, 0.3333, 0.1911], ["Ga", 0.3333, 0.6667, 0.1911], ["Ga", 0.3333, 0.1667, 0.1911], ["Ga", 0.5, 0.5, 0.1911], ["Ga", 0.6667, 0.8333, 0.1911], ["Ga", 0.5, 0.0, 0.1911], ["Ga", 0.6667, 0.3333, 0.1911], ["Ga", 0.8333, 0.6667, 0.1911], ["Ga", 0.8333, 0.1667, 0.1911], ["N", 0.1667, 0.6667, 0.2029], ["N", 0.3333, 1.0, 0.2029], ["N", 0.1667, 0.1667, 0.2029], ["N", 0.3333, 0.5, 0.2029], ["N", 0.5, 0.8333, 0.2029], ["N", 0.5, 0.3333, 0.2029], ["N", 0.6667, 0.6667, 0.2029], ["N", 0.8333, 1.0, 0.2029], ["N", 0.6667, 0.1667, 0.2029], ["N", 0.8333, 0.5, 0.2029], ["N", 0.0, 0.8333, 0.2029], ["N", 1.0, 0.3333, 0.2029], ["H", 0.3333, 1.0, 0.2216], ["H", 0.1667, 0.1667, 0.2216], ["H", 0.3333, 0.5, 0.2216], ["H", 0.5, 0.8333, 0.2216], ["H", 0.6667, 0.6667, 0.2216], ["H", 0.6667, 0.1667, 0.2216], ["H", 0.8333, 0.5, 0.2216], ["H", 0.0, 0.8333, 0.2216], ["H", 1.0, 0.3333, 0.2216], ["Y", 0.4106, 0.6693, 0.9356], ["O", 0.1719, 0.1665, 0.9189], ["O", 0.5467, 0.3312, 0.6029], ["Ca", 0.5906, 0.3584, 0.6797], ["Ca", 0.9725, 0.7669, 0.8891], ["Ca", 0.9964, 0.1172, 0.8906], ["O", 0.9154, 0.0382, 0.7466], ["O", 0.4278, 0.4615, 0.5522], ["Ca", 0.6427, 0.5317, 0.5696], ["O", 0.7773, 0.1271, 0.5507], ["O", 0.7993, 0.0035, 0.8633], ["O", 0.9247, 0.369, 0.7462], ["Ca", 0.0927, 0.7872, 0.6215], ["Ca", 0.6836, 0.8062, 0.8888], ["O", 0.8096, 0.8084, 0.6936], ["O", 0.8065, 0.4748, 0.6937], ["O", 0.0244, 0.6222, 0.8669], ["Ca", 0.2786, 0.879, 0.6825], ["Y", 0.3756, 0.3242, 0.94], ["O", 0.308, 0.138, 0.9647], ["O", 0.0674, 0.4379, 0.7004], ["Y", 0.7167, 0.3202, 0.9079], ["O", 0.8549, 0.5186, 0.8061], ["O", 0.2871, 0.5475, 0.6401], ["Ca", 0.3101, 0.9279, 0.5703], ["O", 0.8481, 0.6521, 0.5992], ["O", 0.8308, 0.1925, 0.9651], ["Ca", 0.3756, 0.0023, 0.9433], ["Ca", 0.2764, 0.2247, 0.5717], ["Ca", 0.0935, 0.1137, 0.6227], ["O", 0.377, 0.1439, 0.5496], ["O", 0.1218, 0.7942, 0.5501], ["O", 0.4846, 0.2128, 0.9168], ["Y", 0.0251, 0.333, 0.9467], ["O", 0.5472, 0.4586, 0.9666], ["O", 0.6095, 0.7655, 0.965], ["Ca", 0.9098, 0.9046, 0.8434], ["Ca", 0.2749, 0.5427, 0.6815], ["Ca", 0.921, 0.8782, 0.5667], ["O", 0.9667, 0.2239, 0.6412], ["O", 0.7871, 0.7063, 0.8628], ["O", 0.9696, 0.0425, 0.9684], ["Ca", 0.8232, 0.5327, 0.8481], ["Y", 0.9633, 0.225, 0.7219], ["Ca", 0.8945, 0.018, 0.6713], ["O", 0.4329, 0.12, 0.6859], ["O", 0.6691, 0.2372, 0.6475], ["O", 0.4807, 0.5407, 0.9214], ["O", 0.0816, 0.9935, 0.8702], ["Y", 0.9743, 0.5904, 0.5677], ["O", 0.5039, 0.9903, 0.5497], ["O", 0.9644, 0.544, 0.6426], ["O", 0.3796, 0.7124, 0.5503], ["Y", 0.0451, 0.6603, 0.9417], ["Y", 0.7526, 0.784, 0.6218], ["O", 0.8947, 0.2768, 0.9127], ["O", 0.5462, 0.8452, 0.9154], ["Ca", 0.9004, 0.7017, 0.7858], ["O", 0.8585, 0.5407, 0.9153], ["O", 0.3041, 0.8981, 0.6413], ["O", 0.852, 0.1777, 0.8064], ["O", 0.0394, 0.462, 0.5482], ["Y", 0.7552, 0.4452, 0.622], ["Y", 0.0569, 0.9709, 0.942], ["O", 0.8445, 0.6693, 0.5493], ["Ca", 0.4265, 0.7867, 0.6329], ["Y", 0.0403, 0.4727, 0.888], ["Y", 0.0808, 0.4503, 0.6215], ["Ca", 0.8884, 0.3699, 0.7868], ["O", 0.8077, 0.1414, 0.6935], ["O", 0.5253, 0.9814, 0.9658], ["O", 0.169, 0.5588, 0.9229], ["O", 0.6774, 0.9055, 0.647], ["O", 0.1578, 0.6383, 0.5961], ["Ca", 0.8916, 0.3506, 0.6717], ["Y", 0.9617, 0.5531, 0.7224], ["Y", 0.7585, 0.1173, 0.6219], ["O", 0.0499, 0.091, 0.5495], ["O", 0.8908, 0.7038, 0.9641], ["O", 0.5273, 0.6938, 0.5991], ["Ca", 0.2691, 0.0727, 0.8931], ["O", 0.7105, 0.3934, 0.5499], ["O", 0.2232, 0.3712, 0.9645], ["O", 0.1775, 0.3468, 0.5937], ["O", 0.0666, 0.7744, 0.6997], ["O", 0.8216, 0.9807, 0.5976], ["O", 0.0328, 0.3079, 0.8645], ["O", 0.8941, 0.8838, 0.801], ["O", 0.9291, 0.7035, 0.7455], ["Ca", 0.8925, 0.6828, 0.6708], ["O", 0.1591, 0.8764, 0.9176], ["O", 0.9589, 0.8868, 0.6403], ["O", 0.8564, 0.3309, 0.6004], ["O", 0.546, 0.02, 0.6024], ["O", 0.3026, 0.2159, 0.6428], ["Ca", 0.5909, 0.0371, 0.679], ["Y", 0.9649, 0.885, 0.7217], ["Y", 0.4124, 0.1147, 0.626], ["Ca", 0.6154, 0.2014, 0.57], ["Ca", 0.5944, 0.7026, 0.6793], ["Y", 0.8359, 0.1972, 0.8489], ["O", 0.2233, 0.0273, 0.5999], ["Ca", 0.7109, 0.9783, 0.9456], ["Y", 0.6148, 0.9052, 0.5703], ["O", 0.4297, 0.4535, 0.6809], ["O", 0.7587, 0.3222, 0.8685], ["Y", 0.8482, 0.0183, 0.7837], ["O", 0.7121, 0.8217, 0.5485], ["O", 0.6735, 0.5792, 0.6461], ["O", 0.0672, 0.1041, 0.7011], ["Ca", 0.6983, 0.6408, 0.9421], ["Ca", 0.2788, 0.207, 0.6839], ["O", 0.1874, 0.8344, 0.9658], ["Ca", 0.4249, 0.4467, 0.6353], ["Ca", 0.9763, 0.2491, 0.5683], ["O", 0.0143, 0.4966, 0.967], ["O", 0.4298, 0.7849, 0.6809], ["Y", 0.3297, 0.5647, 0.5776], ["O", 0.8653, 0.8832, 0.9172]]}, "structure_after_r2scan": {"lattice_angstrom": [[9.567, 5.524, 0.0], [-9.567, 5.524, 0.0], [0.0, 0.0, 54.362]], "sites_fractional": [["Ga", 0.0088, 0.4941, 0.5157], ["Ga", 0.1562, 0.8267, 0.5165], ["Ga", 0.0081, 0.0195, 0.517], ["Ga", 0.165, 0.3327, 0.51], ["Ga", 0.339, 0.6809, 0.5168], ["Ga", 0.3414, 0.1633, 0.5173], ["Ga", 0.4788, 0.4902, 0.5178], ["Ga", 0.6694, 0.8269, 0.5164], ["Ga", 0.4976, 0.002, 0.5162], ["Ga", 0.6751, 0.3504, 0.5173], ["Ga", 0.8352, 0.6718, 0.5156], ["Ga", 0.8128, 0.1522, 0.5171], ["N", 0.168, 0.6662, 0.5042], ["N", 0.3267, 0.9925, 0.5044], ["N", 0.1785, 0.1728, 0.5038], ["N", 0.327, 0.5064, 0.504], ["N", 0.5085, 0.8397, 0.5043], ["N", 0.5003, 0.3365, 0.5053], ["N", 0.6567, 0.6544, 0.5051], ["N", 0.8326, 0.9982, 0.5045], ["N", 0.6614, 0.1746, 0.5046], ["N", 0.8461, 0.5079, 0.5044], ["N", 0.9991, 0.8447, 0.5046], ["N", 0.9904, 0.3195, 0.5043], ["Ga", 0.1673, 0.6672, 0.4685], ["Ga", 0.3324, 0.9987, 0.4687], ["Ga", 0.1683, 0.1652, 0.4677], ["Ga", 0.3349, 0.503, 0.4677], ["Ga", 0.5017, 0.8348, 0.4686], ["Ga", 0.5003, 0.3339, 0.4691], ["Ga", 0.665, 0.6648, 0.4689], ["Ga", 0.8332, 0.9996, 0.4687], ["Ga", 0.6656, 0.1679, 0.4688], ["Ga", 0.8348, 0.5009, 0.4686], ["Ga", 0.0003, 0.8352, 0.4687], ["Ga", 0.9966, 0.3312, 0.4678], ["N", 0.0, 0.5, 0.4566], ["N", 0.1667, 0.8333, 0.4566], ["N", 0.0, 0.0, 0.4566], ["N", 0.1667, 0.3333, 0.4566], ["N", 0.3333, 0.6667, 0.4566], ["N", 0.3333, 0.1667, 0.4566], ["N", 0.5, 0.5, 0.4566], ["N", 0.6667, 0.8333, 0.4566], ["N", 0.5, 0.0, 0.4566], ["N", 0.6667, 0.3333, 0.4566], ["N", 0.8333, 0.6667, 0.4566], ["N", 0.8333, 0.1667, 0.4566], ["Ga", 0.0, 0.5, 0.4206], ["Ga", 0.1667, 0.8333, 0.4206], ["Ga", 0.0, 0.0, 0.4206], ["Ga", 0.1667, 0.3333, 0.4206], ["Ga", 0.3333, 0.6667, 0.4206], ["Ga", 0.3333, 0.1667, 0.4206], ["Ga", 0.5, 0.5, 0.4206], ["Ga", 0.6667, 0.8333, 0.4206], ["Ga", 0.5, 0.0, 0.4206], ["Ga", 0.6667, 0.3333, 0.4206], ["Ga", 0.8333, 0.6667, 0.4206], ["Ga", 0.8333, 0.1667, 0.4206], ["N", 0.1667, 0.6667, 0.4088], ["N", 0.3333, 1.0, 0.4088], ["N", 0.1667, 0.1667, 0.4088], ["N", 0.3333, 0.5, 0.4088], ["N", 0.5, 0.8333, 0.4088], ["N", 0.5, 0.3333, 0.4088], ["N", 0.6667, 0.6667, 0.4088], ["N", 0.8333, 1.0, 0.4088], ["N", 0.6667, 0.1667, 0.4088], ["N", 0.8333, 0.5, 0.4088], ["N", 0.0, 0.8333, 0.4088], ["N", 1.0, 0.3333, 0.4088], ["Ga", 0.1667, 0.6667, 0.3728], ["Ga", 0.3333, 1.0, 0.3728], ["Ga", 0.1667, 0.1667, 0.3728], ["Ga", 0.3333, 0.5, 0.3728], ["Ga", 0.5, 0.8333, 0.3728], ["Ga", 0.5, 0.3333, 0.3728], ["Ga", 0.6667, 0.6667, 0.3728], ["Ga", 0.8333, 1.0, 0.3728], ["Ga", 0.6667, 0.1667, 0.3728], ["Ga", 0.8333, 0.5, 0.3728], ["Ga", 0.0, 0.8333, 0.3728], ["Ga", 1.0, 0.3333, 0.3728], ["N", 0.0, 0.5, 0.361], ["N", 0.1667, 0.8333, 0.361], ["N", 0.0, 0.0, 0.361], ["N", 0.1667, 0.3333, 0.361], ["N", 0.3333, 0.6667, 0.361], ["N", 0.3333, 0.1667, 0.361], ["N", 0.5, 0.5, 0.361], ["N", 0.6667, 0.8333, 0.361], ["N", 0.5, 0.0, 0.361], ["N", 0.6667, 0.3333, 0.361], ["N", 0.8333, 0.6667, 0.361], ["N", 0.8333, 0.1667, 0.361], ["Ga", 0.0, 0.5, 0.325], ["Ga", 0.1667, 0.8333, 0.325], ["Ga", 0.0, 0.0, 0.325], ["Ga", 0.1667, 0.3333, 0.325], ["Ga", 0.3333, 0.6667, 0.325], ["Ga", 0.3333, 0.1667, 0.325], ["Ga", 0.5, 0.5, 0.325], ["Ga", 0.6667, 0.8333, 0.325], ["Ga", 0.5, 0.0, 0.325], ["Ga", 0.6667, 0.3333, 0.325], ["Ga", 0.8333, 0.6667, 0.325], ["Ga", 0.8333, 0.1667, 0.325], ["N", 0.1667, 0.6667, 0.3132], ["N", 0.3333, 1.0, 0.3132], ["N", 0.1667, 0.1667, 0.3132], ["N", 0.3333, 0.5, 0.3132], ["N", 0.5, 0.8333, 0.3132], ["N", 0.5, 0.3333, 0.3132], ["N", 0.6667, 0.6667, 0.3132], ["N", 0.8333, 1.0, 0.3132], ["N", 0.6667, 0.1667, 0.3132], ["N", 0.8333, 0.5, 0.3132], ["N", 0.0, 0.8333, 0.3132], ["N", 1.0, 0.3333, 0.3132], ["H", 0.3333, 1.0, 0.2945], ["H", 0.1667, 0.1667, 0.2945], ["H", 0.3333, 0.5, 0.2945], ["H", 0.5, 0.8333, 0.2945], ["H", 0.6667, 0.6667, 0.2945], ["H", 0.6667, 0.1667, 0.2945], ["H", 0.8333, 0.5, 0.2945], ["H", 0.0, 0.8333, 0.2945], ["H", 1.0, 0.3333, 0.2945], ["Ga", 0.9981, 0.4936, 0.9999], ["Ga", 0.1724, 0.832, 0.9988], ["Ga", 0.9981, 0.0081, 0.0007], ["Ga", 0.1744, 0.3357, 0.9978], ["Ga", 0.3337, 0.6656, 0.0063], ["Ga", 0.3274, 0.1594, 0.9988], ["Ga", 0.5081, 0.4955, 0.9982], ["Ga", 0.6554, 0.8219, 0.9982], ["Ga", 0.5017, 0.0013, 0.9985], ["Ga", 0.666, 0.3328, 0.0051], ["Ga", 0.8435, 0.6775, 0.9971], ["Ga", 0.8329, 0.1627, 0.9983], ["N", 0.1636, 0.6611, 0.0124], ["N", 0.3351, 0.9982, 0.0116], ["N", 0.1702, 0.1717, 0.0122], ["N", 0.3419, 0.501, 0.0113], ["N", 0.4987, 0.8343, 0.0124], ["N", 0.496, 0.326, 0.0122], ["N", 0.6716, 0.6645, 0.0107], ["N", 0.8208, 0.9917, 0.0117], ["N", 0.6686, 0.1672, 0.012], ["N", 0.8344, 0.504, 0.0108], ["N", 0.0074, 0.84, 0.0109], ["N", 0.0036, 0.3297, 0.0111], ["Ga", 0.1649, 0.6666, 0.0483], ["Ga", 0.3337, 0.0002, 0.0471], ["Ga", 0.1674, 0.1676, 0.0474], ["Ga", 0.3342, 0.4977, 0.0477], ["Ga", 0.5022, 0.8357, 0.0481], ["Ga", 0.4976, 0.3318, 0.048], ["Ga", 0.668, 0.6669, 0.0467], ["Ga", 0.831, 0.9987, 0.0472], ["Ga", 0.6671, 0.1652, 0.0478], ["Ga", 0.8345, 0.5026, 0.0476], ["Ga", 0.0011, 0.8346, 0.0469], ["Ga", 0.0007, 0.3319, 0.0469], ["N", 0.0, 0.5, 0.0595], ["N", 0.1667, 0.8333, 0.0595], ["N", 0.0, 0.0, 0.0595], ["N", 0.1667, 0.3333, 0.0595], ["N", 0.3333, 0.6667, 0.0595], ["N", 0.3333, 0.1667, 0.0595], ["N", 0.5, 0.5, 0.0595], ["N", 0.6667, 0.8333, 0.0595], ["N", 0.5, 0.0, 0.0595], ["N", 0.6667, 0.3333, 0.0595], ["N", 0.8333, 0.6667, 0.0595], ["N", 0.8333, 0.1667, 0.0595], ["Ga", 0.0, 0.5, 0.0956], ["Ga", 0.1667, 0.8333, 0.0956], ["Ga", 0.0, 0.0, 0.0956], ["Ga", 0.1667, 0.3333, 0.0956], ["Ga", 0.3333, 0.6667, 0.0956], ["Ga", 0.3333, 0.1667, 0.0956], ["Ga", 0.5, 0.5, 0.0956], ["Ga", 0.6667, 0.8333, 0.0956], ["Ga", 0.5, 0.0, 0.0956], ["Ga", 0.6667, 0.3333, 0.0956], ["Ga", 0.8333, 0.6667, 0.0956], ["Ga", 0.8333, 0.1667, 0.0956], ["N", 0.1667, 0.6667, 0.1073], ["N", 0.3333, 1.0, 0.1073], ["N", 0.1667, 0.1667, 0.1073], ["N", 0.3333, 0.5, 0.1073], ["N", 0.5, 0.8333, 0.1073], ["N", 0.5, 0.3333, 0.1073], ["N", 0.6667, 0.6667, 0.1073], ["N", 0.8333, 1.0, 0.1073], ["N", 0.6667, 0.1667, 0.1073], ["N", 0.8333, 0.5, 0.1073], ["N", 0.0, 0.8333, 0.1073], ["N", 1.0, 0.3333, 0.1073], ["Ga", 0.1667, 0.6667, 0.1433], ["Ga", 0.3333, 1.0, 0.1433], ["Ga", 0.1667, 0.1667, 0.1433], ["Ga", 0.3333, 0.5, 0.1433], ["Ga", 0.5, 0.8333, 0.1433], ["Ga", 0.5, 0.3333, 0.1433], ["Ga", 0.6667, 0.6667, 0.1433], ["Ga", 0.8333, 1.0, 0.1433], ["Ga", 0.6667, 0.1667, 0.1433], ["Ga", 0.8333, 0.5, 0.1433], ["Ga", 0.0, 0.8333, 0.1433], ["Ga", 1.0, 0.3333, 0.1433], ["N", 0.0, 0.5, 0.1551], ["N", 0.1667, 0.8333, 0.1551], ["N", 0.0, 0.0, 0.1551], ["N", 0.1667, 0.3333, 0.1551], ["N", 0.3333, 0.6667, 0.1551], ["N", 0.3333, 0.1667, 0.1551], ["N", 0.5, 0.5, 0.1551], ["N", 0.6667, 0.8333, 0.1551], ["N", 0.5, 0.0, 0.1551], ["N", 0.6667, 0.3333, 0.1551], ["N", 0.8333, 0.6667, 0.1551], ["N", 0.8333, 0.1667, 0.1551], ["Ga", 0.0, 0.5, 0.1911], ["Ga", 0.1667, 0.8333, 0.1911], ["Ga", 0.0, 0.0, 0.1911], ["Ga", 0.1667, 0.3333, 0.1911], ["Ga", 0.3333, 0.6667, 0.1911], ["Ga", 0.3333, 0.1667, 0.1911], ["Ga", 0.5, 0.5, 0.1911], ["Ga", 0.6667, 0.8333, 0.1911], ["Ga", 0.5, 0.0, 0.1911], ["Ga", 0.6667, 0.3333, 0.1911], ["Ga", 0.8333, 0.6667, 0.1911], ["Ga", 0.8333, 0.1667, 0.1911], ["N", 0.1667, 0.6667, 0.2029], ["N", 0.3333, 1.0, 0.2029], ["N", 0.1667, 0.1667, 0.2029], ["N", 0.3333, 0.5, 0.2029], ["N", 0.5, 0.8333, 0.2029], ["N", 0.5, 0.3333, 0.2029], ["N", 0.6667, 0.6667, 0.2029], ["N", 0.8333, 1.0, 0.2029], ["N", 0.6667, 0.1667, 0.2029], ["N", 0.8333, 0.5, 0.2029], ["N", 0.0, 0.8333, 0.2029], ["N", 1.0, 0.3333, 0.2029], ["H", 0.3333, 1.0, 0.2216], ["H", 0.1667, 0.1667, 0.2216], ["H", 0.3333, 0.5, 0.2216], ["H", 0.5, 0.8333, 0.2216], ["H", 0.6667, 0.6667, 0.2216], ["H", 0.6667, 0.1667, 0.2216], ["H", 0.8333, 0.5, 0.2216], ["H", 0.0, 0.8333, 0.2216], ["H", 1.0, 0.3333, 0.2216], ["Y", 0.3686, 0.6557, 0.9354], ["O", 0.1352, 0.1689, 0.9196], ["O", 0.5038, 0.3211, 0.6023], ["Ca", 0.5472, 0.3666, 0.6777], ["Ca", 0.9427, 0.7613, 0.8887], ["Ca", 0.9591, 0.1229, 0.8907], ["O", 0.8705, 0.0417, 0.7463], ["O", 0.4077, 0.462, 0.5516], ["Ca", 0.6318, 0.5612, 0.5665], ["O", 0.762, 0.1161, 0.55], ["O", 0.7609, 0.0018, 0.8636], ["O", 0.8768, 0.3723, 0.7458], ["Ca", 0.054, 0.7893, 0.6211], ["Ca", 0.6419, 0.8013, 0.8893], ["O", 0.7647, 0.8122, 0.6929], ["O", 0.7607, 0.4785, 0.6927], ["O", 0.9874, 0.6202, 0.8653], ["Ca", 0.2345, 0.8818, 0.6823], ["Y", 0.3531, 0.3217, 0.9409], ["O", 0.3026, 0.1416, 0.9655], ["O", 0.0208, 0.4421, 0.7003], ["Y", 0.685, 0.3124, 0.9087], ["O", 0.804, 0.5185, 0.8056], ["O", 0.2429, 0.5505, 0.6412], ["Ca", 0.2906, 0.9372, 0.5708], ["O", 0.8075, 0.6562, 0.5989], ["O", 0.8214, 0.1804, 0.9655], ["Ca", 0.3496, 0.9972, 0.9437], ["Ca", 0.2684, 0.2368, 0.5732], ["Ca", 0.0542, 0.1143, 0.6219], ["O", 0.3612, 0.15, 0.5505], ["O", 0.1178, 0.7853, 0.5495], ["O", 0.4528, 0.2103, 0.9163], ["Y", 0.0057, 0.3248, 0.946], ["O", 0.5303, 0.4589, 0.9664], ["O", 0.5957, 0.773, 0.9659], ["Ca", 0.8725, 0.9033, 0.8446], ["Ca", 0.2306, 0.5475, 0.6822], ["Ca", 0.8988, 0.8883, 0.568], ["O", 0.9259, 0.2243, 0.6409], ["O", 0.7524, 0.7054, 0.8639], ["O", 0.9854, 0.0626, 0.9701], ["Ca", 0.7811, 0.5301, 0.8483], ["Y", 0.916, 0.2287, 0.7215], ["Ca", 0.852, 0.0227, 0.6709], ["O", 0.3885, 0.124, 0.6839], ["O", 0.6278, 0.2378, 0.6464], ["O", 0.4555, 0.5401, 0.9221], ["O", 0.0433, 0.9904, 0.8717], ["Y", 0.9542, 0.5887, 0.5666], ["O", 0.4871, 0.9985, 0.5497], ["O", 0.9219, 0.5436, 0.6414], ["O", 0.3717, 0.719, 0.5501], ["Y", 0.0258, 0.6571, 0.9421], ["Y", 0.7115, 0.7829, 0.6215], ["O", 0.8581, 0.2624, 0.9129], ["O", 0.501, 0.8361, 0.9161], ["Ca", 0.8442, 0.6996, 0.7855], ["O", 0.8455, 0.5313, 0.9138], ["O", 0.2625, 0.8979, 0.6413], ["O", 0.8067, 0.1803, 0.8062], ["O", 0.0363, 0.466, 0.5493], ["Y", 0.7147, 0.4462, 0.6206], ["Y", 0.0085, 0.9634, 0.9401], ["O", 0.8437, 0.6861, 0.549], ["Ca", 0.3829, 0.7869, 0.6314], ["Y", 0.9963, 0.4705, 0.8879], ["Y", 0.0418, 0.4492, 0.6216], ["Ca", 0.836, 0.3701, 0.7865], ["O", 0.7624, 0.1451, 0.6927], ["O", 0.5146, 0.0015, 0.9656], ["O", 0.1382, 0.55, 0.9216], ["O", 0.6348, 0.9065, 0.6465], ["O", 0.128, 0.6368, 0.5963], ["Ca", 0.8473, 0.3549, 0.6713], ["Y", 0.9131, 0.5562, 0.7219], ["Y", 0.7187, 0.1173, 0.6214], ["O", 0.0361, 0.0936, 0.5497], ["O", 0.879, 0.7138, 0.9634], ["O", 0.4853, 0.6921, 0.5999], ["Ca", 0.2332, 0.075, 0.8943], ["O", 0.7037, 0.4046, 0.5503], ["O", 0.2112, 0.3829, 0.9643], ["O", 0.1505, 0.3475, 0.595], ["O", 0.0218, 0.7781, 0.6995], ["O", 0.7896, 0.9829, 0.5979], ["O", 0.9916, 0.3053, 0.8643], ["O", 0.849, 0.8856, 0.8016], ["O", 0.8801, 0.7066, 0.7451], ["Ca", 0.8496, 0.6875, 0.6703], ["O", 0.1223, 0.8746, 0.9191], ["O", 0.9177, 0.8859, 0.6401], ["O", 0.8193, 0.3302, 0.5998], ["O", 0.5066, 0.0166, 0.6021], ["O", 0.2616, 0.2189, 0.6423], ["Ca", 0.5472, 0.0407, 0.6779], ["Y", 0.9186, 0.8887, 0.7213], ["Y", 0.3727, 0.1162, 0.6267], ["Ca", 0.5862, 0.2092, 0.5703], ["Ca", 0.5499, 0.7088, 0.6787], ["Y", 0.7951, 0.1945, 0.8491], ["O", 0.1849, 0.0246, 0.5999], ["Ca", 0.6748, 0.9775, 0.9444], ["Y", 0.5862, 0.9029, 0.5697], ["O", 0.3851, 0.4576, 0.6805], ["O", 0.7266, 0.3223, 0.8693], ["Y", 0.8148, 0.0272, 0.7842], ["O", 0.6831, 0.8064, 0.5502], ["O", 0.6302, 0.576, 0.6452], ["O", 0.0227, 0.1087, 0.7009], ["Ca", 0.6706, 0.6475, 0.9434], ["Ca", 0.2345, 0.2114, 0.6834], ["O", 0.1938, 0.8067, 0.9662], ["Ca", 0.3776, 0.4501, 0.6345], ["Ca", 0.9541, 0.2462, 0.5684], ["O", 0.9907, 0.4873, 0.9666], ["O", 0.3869, 0.7893, 0.6817], ["Y", 0.2921, 0.5643, 0.5764], ["O", 0.8164, 0.8818, 0.9183]]}, "definitions": "The barrier for holes is the channel's valence edge less the insulator's, and that for electrons is the insulator's conduction edge less the channel's. By our own rule, the glass's valence edge passes over one filled level for every 20 anions, which in oxides usually puts it 0.2 to 0.7 eV under the highest, and with nitrogen can put it further. Its conduction edge passes over up to as many empty levels that are spread over fewer than ten atoms.", "notes_on_the_results": {"caveats": ["Half or more of this design's stacks partly crystallised, so its mean barriers aren't those of a wholly amorphous insulator."]}, "run_times": ["r²SCAN and HSE06 on the channel's crystal (4 atoms): 11 s on 16 vCPUs (Intel Xeon).", "melt, quench and vibrations of the glass with PET-MAD, 6 runs (110 atoms): 2,236 to 2,325 s each on 4 vCPUs (AMD EPYC).", "r²SCAN relaxation of the glass in the DFT code, 6 runs (110 atoms): 191 to 569 s each on 16 vCPUs (Intel Xeon).", "levels of the glass in the DFT code, once with HSE06 and twice with dielectric-dependent PBE0, 6 runs (110 atoms): 421 to 804 s each on 16 vCPUs (Intel Xeon).", "melt and quench of the insulator on the channel with PET-MAD, 10 runs (287 atoms): 636 to 1,698 s each on 16 vCPUs (AMD EPYC, Intel Xeon).", "r²SCAN relaxation of the stack in the DFT code, 10 runs (377 atoms): 643 to 1,570 s each on 16 vCPUs (Intel Xeon)."]}